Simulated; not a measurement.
{"material": "amorphous SiO₂/largely crystalline HfO₂ with an oxide layer of 75% Sn and 25% Y", "family": "dipole layers between amorphous silica and largely crystalline hafnia", "design": {"dopant": "Sn", "codopant": "Y", "share": 25}, "added_cations_1e14_per_cm2": {"Sn": 5.44, "Y": 1.81}, "method": "Learned potentials made this structure. NEP89 quenched the two films, and PET-MAD relaxed them, and then, with every mass set to 25 u, melted the middle of the stack at 5000 K, held it at 3200 K for 4.5 ps, cooled it to 1400 K in 9 ps and then to 100 K, and relaxed it. r²SCAN at 500 eV (PAW, Γ point, dipole correction) then relaxed it for up to 12 steps, towards 0.12 eV/Å. Atoms tagged 0 stayed where the potentials put them, and those tagged 2 moved as one body. The undoped stacks' and crystalline oxides' values were calculated beforehand in the DFT code, with the same PAW files. A threshold shift is the vacuum step of a blank, which is the same stack with a layer of HfO₂, less this stack's.", "check_against_measurements": "This method missed its check: for six elements, differences between mean shifts were 0.32 V off, where 0.25 was allowed and predicting no change gives 0.44. That supports a large change's direction, and not its size. The other quantities are unchecked. No measured shift was compared for Sn. Measured with Y alone, in other stacks: −0.14 V for 0.1 nm of its oxide, and −0.22 V for 0.7 nm (Zheng et al., IEEE Transactions on Electron Devices, 2022).", "limits": "There is no silicon channel, gate metal or fixed charge, and the layer was put at the interface by hand. The potentials have no explicit long-range electrostatics. PET-MAD's energies favour large dipoles more than r²SCAN's do, so it probably exaggerates differences between layers. The slab's free faces can set its gap. The melt's height is fixed by an assumed volume for each oxide, which the added thickness mostly repeats.", "note": "This is one small glass. Its step scatters from glass to glass by 0.6 to 1.2 V, depending on the layer, so only the mean of many is a prediction. A state's shares are as the DFT code divides it among the atoms, and another division would give other shares.", "zero_of_the_shifts": "The blank only adds HfO₂ to HfO₂, which should shift nothing, yet its vacuum step lies 0.26 ± 0.05 V from that of the stack with no layer, for an unknown cause. So the zero of these shifts is unsure by about that much, and those from the blank were mostly more negative than the measured ones. This layer's mean shift is negative from the blank and positive from the stack with no layer, so the calculation doesn't show which way it moves a threshold.", "threshold_shift_of_all_cells_V": {"mean": -0.056, "standard_error": 0.067, "cells": 123, "mean_from_the_stack_with_no_layer": 0.187}, "r2SCAN": {"vacuum_step_hafnia_less_silica_eV": -1.416, "slab_gap_eV": 2.956, "highest_filled_state_shares": {"O": 0.95, "Si": 0.0, "Hf": 0.05, "Sn": 0.0, "Y": 0.0}, "lowest_empty_state_shares": {"O": 0.6, "Si": 0.02, "Hf": 0.06, "Sn": 0.31, "Y": 0.02}, "threshold_shift_V": -0.046, "largest_force_left_eV_per_angstrom": 0.084, "dopants": {"Sn": {"effective_coordination_number": 4.85, "oxygen_bond_angstrom": 2.02, "share_of_its_oxygens_on_Si": 0.33, "share_of_its_oxygens_on_Hf": 0.62}, "Y": {"effective_coordination_number": 5.42, "oxygen_bond_angstrom": 2.276, "share_of_its_oxygens_on_Si": 0.08, "share_of_its_oxygens_on_Hf": 0.75}}, "Si_O_Si_bridges": 43, "oxygens_on_one_Si": 10, "O_O_bonds": 0}, "structure_from_the_learned_potentials": {"cell_angstrom": [10.5, 10.5, 29.0], "elements": "O Si O O O O O O O O O O O Si Si Si O O Si Si O O O O Si Si O Si Si O Si O Si O O O O Si O Si Si O O O Si O O O O O Si O O O O O O O Si O Si O Si O O Si Si Si Si O O O Hf O O Hf Hf O O O O O O O O O O O O Hf O O O Hf O Hf O O O O O O Hf O Hf O O Hf Hf Hf O O Hf O O O Hf Hf O O O O Hf O Hf Hf O Hf O Hf O Hf O O Hf Hf O O O Hf O O O Hf O O O O Sn O O O O O O O Sn Sn Sn O O O Sn Y Sn O Y", "tags": "01100111000100001100110111110001100100111000001010010110000111100011001111121122222111212221111211212221112211212222112211212122112221122211121211111111111111111111111", "positions_angstrom": [[9.02, 7.674, 5.922], [8.684, 7.547, 11.829], [3.028, 6.826, 10.749], [6.569, 7.898, 8.532], [5.704, 0.952, 7.574], [3.023, 8.729, 12.401], [7.27, 6.835, 12.246], [2.748, 1.854, 9.249], [7.184, 9.766, 5.984], [5.627, 4.313, 5.356], [6.888, 3.154, 7.24], [9.882, 6.629, 12.387], [9.786, 10.264, 5.882], [10.114, 6.482, 6.26], [3.222, 9.884, 6.202], [6.782, 3.162, 5.612], [0.346, 6.416, 15.364], [2.184, 6.663, 13.511], [4.653, 4.762, 6.622], [9.652, 3.538, 5.896], [5.644, 6.195, 10.228], [0.829, 5.753, 10.413], [3.261, 10.345, 7.754], [5.895, 2.901, 9.565], [5.976, 5.964, 11.791], [2.195, 6.077, 9.583], [2.185, 9.987, 10.162], [7.066, 2.148, 15.187], [9.175, 4.836, 8.518], [6.327, 1.685, 5.122], [5.993, 0.391, 6.05], [7.128, 10.088, 10.114], [3.169, 10.053, 11.48], [0.166, 2.249, 5.755], [3.303, 5.57, 6.197], [1.332, 3.226, 10.918], [5.41, 5.811, 7.587], [2.508, 6.942, 6.614], [4.725, 10.167, 11.063], [5.562, 3.054, 11.141], [7.728, 8.837, 9.234], [2.224, 7.022, 8.207], [3.272, 8.268, 6.122], [9.987, 6.098, 7.852], [8.67, 9.215, 6.412], [1.891, 0.118, 5.581], [8.59, 7.906, 10.261], [4.352, 3.371, 7.458], [6.208, 1.7, 11.731], [10.084, 5.055, 5.45], [0.534, 0.724, 6.284], [9.508, 4.164, 9.956], [1.067, 7.062, 5.903], [2.675, 0.728, 12.472], [6.188, 4.348, 11.907], [8.748, 9.251, 8.034], [8.274, 3.358, 5.041], [9.363, 3.619, 7.48], [5.638, 2.512, 8.047], [3.946, 3.184, 11.207], [6.257, 0.099, 11.422], [4.705, 6.505, 12.671], [0.18, 4.368, 11.05], [4.597, 10.316, 5.482], [0.81, 0.624, 7.914], [6.348, 6.304, 8.787], [2.729, 3.205, 10.124], [3.238, 7.124, 12.321], [2.168, 0.381, 8.804], [7.698, 5.417, 8.782], [6.847, 9.987, 12.794], [2.816, 4.6, 9.254], [0.046, 2.605, 17.731], [10.144, 4.099, 12.554], [0.424, 8.663, 20.123], [1.991, 0.776, 23.527], [2.02, 4.446, 19.736], [7.257, 8.734, 20.361], [3.74, 7.175, 23.958], [3.74, 9.982, 23.899], [7.239, 9.984, 23.907], [7.242, 1.925, 23.957], [3.741, 4.733, 23.904], [8.918, 2.256, 18.866], [4.042, 0.804, 19.754], [2.163, 6.907, 17.399], [8.981, 4.779, 21.951], [3.54, 8.817, 20.311], [8.99, 7.5, 22.143], [8.99, 0.778, 23.529], [5.489, 10.027, 21.945], [3.498, 5.995, 19.842], [4.045, 4.945, 15.932], [5.329, 2.507, 19.471], [9.859, 0.967, 16.715], [1.991, 6.027, 23.531], [10.2, 0.825, 13.71], [9.689, 4.55, 18.125], [8.98, 10.028, 21.945], [3.958, 7.966, 15.547], [7.239, 4.735, 23.912], [5.49, 4.779, 21.95], [5.492, 0.778, 23.531], [3.151, 0.602, 15.688], [5.497, 9.597, 19.642], [5.386, 9.974, 17.636], [3.74, 1.923, 23.957], [0.242, 3.364, 22.431], [0.172, 7.721, 13.887], [2.162, 7.449, 19.324], [1.988, 4.775, 21.949], [7.061, 3.43, 20.362], [3.743, 8.613, 22.428], [1.992, 2.248, 22.139], [5.491, 7.5, 22.146], [1.988, 10.024, 21.944], [2.222, 0.075, 19.873], [7.941, 0.879, 17.795], [0.238, 9.982, 23.897], [0.242, 7.175, 23.957], [3.717, 3.386, 20.338], [1.907, 3.634, 17.819], [0.241, 8.612, 22.427], [2.238, 9.397, 18.085], [7.241, 3.368, 22.434], [8.97, 7.95, 19.552], [7.242, 7.176, 23.959], [3.742, 3.364, 22.431], [1.127, 1.272, 18.86], [5.645, 6.054, 19.909], [0.242, 1.924, 23.956], [8.989, 6.029, 23.534], [5.493, 2.25, 22.145], [4.861, 2.594, 17.558], [8.836, 4.244, 19.878], [5.492, 6.028, 23.535], [8.991, 2.252, 22.143], [0.24, 4.733, 23.902], [1.565, 2.454, 14.635], [2.767, 6.451, 15.625], [5.427, 7.658, 18.941], [1.991, 7.498, 22.141], [0.256, 3.528, 20.329], [7.24, 8.617, 22.431], [9.262, 8.763, 15.136], [5.759, 4.667, 18.547], [8.119, 2.402, 13.99], [6.618, 0.886, 19.339], [10.096, 2.876, 14.075], [8.761, 9.64, 18.352], [7.268, 0.522, 15.509], [7.893, 6.127, 19.788], [7.459, 2.721, 16.69], [7.419, 5.575, 16.076], [1.329, 9.177, 14.864], [9.558, 7.331, 17.707], [1.741, 0.5, 14.172], [3.775, 9.514, 16.702], [5.975, 4.295, 16.595], [10.053, 3.779, 15.836], [0.847, 6.069, 19.74], [9.258, 8.891, 12.629], [9.35, 5.655, 16.54], [3.243, 2.83, 16.182], [8.438, 10.222, 13.98], [5.639, 2.922, 14.997], [10.468, 9.299, 16.938]]}, "structure_after_r2SCAN": {"cell_angstrom": [10.5, 10.5, 29.0], "elements": "O Si O O O O O O O O O O O Si Si Si O O Si Si O O O O Si Si O Si Si O Si O Si O O O O Si O Si Si O O O Si O O O O O Si O O O O O O O Si O Si O Si O O Si Si Si Si O O O Hf O O Hf Hf O O O O O O O O O O O O Hf O O O Hf O Hf O O O O O O Hf O Hf O O Hf Hf Hf O O Hf O O O Hf Hf O O O O Hf O Hf Hf O Hf O Hf O Hf O O Hf Hf O O O Hf O O O Hf O O O O Sn O O O O O O O Sn Sn Sn O O O Sn Y Sn O Y", "tags": "01100111000100001100110111110001100100111000001010010110000111100011001111121122222111212221111211212221112211212222112211212122112221122211121211111111111111111111111", "positions_angstrom": [[9.02, 7.674, 5.922], [8.622, 7.506, 11.761], [3.031, 6.88, 10.699], [6.569, 7.898, 8.532], [5.704, 0.952, 7.574], [3.103, 8.749, 12.377], [7.209, 6.838, 12.226], [2.755, 1.841, 9.272], [7.184, 9.766, 5.984], [5.627, 4.313, 5.356], [6.888, 3.154, 7.24], [9.807, 6.572, 12.304], [9.786, 10.264, 5.882], [10.114, 6.482, 6.26], [3.222, 9.884, 6.202], [6.782, 3.162, 5.612], [0.271, 6.379, 15.226], [2.11, 6.671, 13.384], [4.653, 4.762, 6.622], [9.652, 3.538, 5.896], [5.621, 6.166, 10.213], [0.845, 5.755, 10.394], [3.261, 10.345, 7.754], [5.888, 2.91, 9.561], [5.941, 5.935, 11.776], [2.21, 6.076, 9.568], [2.154, 9.937, 10.122], [6.952, 2.07, 15.016], [9.175, 4.836, 8.518], [6.327, 1.685, 5.122], [5.993, 0.391, 6.05], [7.137, 10.077, 10.091], [3.163, 10.049, 11.414], [0.166, 2.249, 5.755], [3.303, 5.57, 6.197], [1.338, 3.241, 10.92], [5.41, 5.811, 7.587], [2.508, 6.942, 6.614], [4.696, 10.214, 10.948], [5.565, 3.038, 11.14], [7.725, 8.828, 9.215], [2.224, 7.022, 8.207], [3.272, 8.268, 6.122], [9.987, 6.098, 7.852], [8.67, 9.215, 6.412], [1.891, 0.118, 5.581], [8.561, 7.84, 10.196], [4.352, 3.371, 7.458], [6.214, 1.678, 11.701], [10.084, 5.055, 5.45], [0.534, 0.724, 6.284], [9.514, 4.164, 9.945], [1.067, 7.062, 5.903], [2.619, 0.732, 12.364], [6.19, 4.329, 11.91], [8.748, 9.251, 8.034], [8.274, 3.358, 5.041], [9.363, 3.619, 7.48], [5.638, 2.512, 8.047], [3.95, 3.162, 11.228], [6.226, 0.086, 11.363], [4.654, 6.445, 12.648], [0.182, 4.381, 11.032], [4.597, 10.316, 5.482], [0.81, 0.624, 7.914], [6.348, 6.304, 8.787], [2.739, 3.2, 10.14], [3.231, 7.139, 12.272], [2.168, 0.381, 8.804], [7.698, 5.417, 8.782], [6.752, 9.926, 12.737], [2.848, 4.597, 9.276], [-0.05, 2.582, 17.532], [10.114, 4.09, 12.514], [0.32, 8.64, 19.888], [1.879, 0.737, 23.298], [1.912, 4.411, 19.516], [7.14, 8.686, 20.134], [3.628, 7.136, 23.729], [3.628, 9.943, 23.67], [7.127, 9.945, 23.678], [7.13, 1.886, 23.728], [3.629, 4.694, 23.675], [8.815, 2.221, 18.66], [3.933, 0.756, 19.551], [2.079, 6.85, 17.229], [8.869, 4.74, 21.722], [3.43, 8.776, 20.089], [8.877, 7.461, 21.914], [8.878, 0.739, 23.3], [5.377, 9.988, 21.716], [3.387, 5.952, 19.647], [3.96, 4.878, 15.732], [5.215, 2.452, 19.271], [9.777, 0.937, 16.506], [1.879, 5.988, 23.302], [10.12, 0.767, 13.524], [9.585, 4.532, 17.93], [8.868, 9.989, 21.716], [3.859, 7.89, 15.35], [7.126, 4.696, 23.683], [5.378, 4.74, 21.721], [5.38, 0.738, 23.301], [3.1, 0.551, 15.476], [5.381, 9.54, 19.416], [5.26, 9.924, 17.42], [3.628, 1.884, 23.728], [0.129, 3.324, 22.202], [0.109, 7.686, 13.768], [2.058, 7.405, 19.139], [1.876, 4.736, 21.719], [6.935, 3.392, 20.13], [3.63, 8.574, 22.199], [1.879, 2.209, 21.91], [5.379, 7.461, 21.916], [1.876, 9.984, 21.715], [2.114, 0.033, 19.654], [7.851, 0.833, 17.614], [0.126, 9.943, 23.667], [0.129, 7.136, 23.728], [3.603, 3.347, 20.11], [1.801, 3.609, 17.591], [0.129, 8.573, 22.198], [2.14, 9.358, 17.858], [7.129, 3.329, 22.205], [8.85, 7.904, 19.35], [7.13, 7.137, 23.73], [3.629, 3.325, 22.202], [1.035, 1.228, 18.63], [5.532, 6.001, 19.691], [0.13, 1.884, 23.727], [8.877, 5.99, 23.305], [5.381, 2.211, 21.916], [4.759, 2.539, 17.366], [8.719, 4.195, 19.662], [5.38, 5.989, 23.306], [8.879, 2.213, 21.914], [0.127, 4.694, 23.673], [1.438, 2.4, 14.53], [2.677, 6.375, 15.474], [5.31, 7.605, 18.722], [1.878, 7.458, 21.912], [0.154, 3.479, 20.092], [7.128, 8.578, 22.202], [9.178, 8.71, 15.005], [5.649, 4.647, 18.304], [8.028, 2.296, 13.833], [6.504, 0.832, 19.114], [9.986, 2.799, 13.95], [8.66, 9.6, 18.16], [7.178, 0.454, 15.375], [7.774, 6.081, 19.576], [7.336, 2.678, 16.503], [7.316, 5.515, 15.844], [1.245, 9.163, 14.733], [9.433, 7.284, 17.509], [1.643, 0.471, 14.026], [3.668, 9.448, 16.479], [5.877, 4.241, 16.373], [9.912, 3.746, 15.668], [0.736, 6.036, 19.539], [9.197, 8.867, 12.506], [9.235, 5.622, 16.341], [3.169, 2.77, 15.99], [8.374, 10.171, 13.864], [5.528, 2.833, 14.795], [10.388, 9.269, 16.802]]}, "run_times": ["melt and quench of 2 cells with the learned potential PET-MAD, 64 runs (167 atoms): 2,192 to 5,399 s each on 4 vCPUs (AMD EPYC, Intel Xeon).", "r²SCAN relaxation, 127 runs (167 atoms): 117 to 1,279 s each on 16 vCPUs (AMD EPYC, Intel Xeon).", "HSE06 single point, 4 runs (167 atoms): 496 to 995 s each on 16 vCPUs (AMD EPYC, Intel Xeon)."]}